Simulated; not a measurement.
{"formula": "LiSrSbS3", "space_group": "P2_1/c", "property": "effective masses", "method": {"name": "r²SCAN without spin–orbit coupling or phonons, as the bare bands' conductivity masses, averaged over each edge's carriers at 300 K", "program": "The DFT code and BoltzTraP2 26.3.1", "known_error": "In our tests against HSE06 with spin–orbit coupling, r²SCAN's mean masses were 8% off for the electrons of 12 semiconductors and 13% off for the holes of nine, which were mostly too light."}, "notes": ["A carrier's mass is the harmonic mean over directions.", "The distance to the next band is the least at one k-point, among the states within 0.1 eV of the edge.", "Spin–orbit coupling on its heavy atoms can change the masses markedly.", "Coordinates of k are in the reciprocal axes of the conventional cell.", "The remaining notes are on the crystal's structure and ground state.", "The gap in r²SCAN is typically 20 to 30% too narrow, by our tests."], "values": {"electron_mass_mₑ": 0.42, "electron_masses_by_direction_mₑ": {"at 5° from the normal to the bc plane": 0.21, "at 5° from c": 0.85, "along b": 0.92}, "electron_density_of_states_mass_mₑ": 0.52, "effective_density_of_conduction_states_at_300_K_per_cm3": 9.3e+18, "conduction_bottom_at": "zone-boundary point k = (0.5, 0, 0)", "distance_to_the_next_conduction_band_eV": 0.28, "hole_mass_mₑ": 1.4, "hole_masses_by_direction_mₑ": {"at 2° from c": 1.1, "along b": 1.1, "at 2° from the normal to the bc plane": 2.5}, "hole_density_of_states_mass_mₑ": 1.7, "effective_density_of_valence_states_at_300_K_per_cm3": 5.7e+19, "valence_top_at": "near k = (0.4, 0, −0.06)", "distance_to_the_next_valence_band_eV": 0.07}, "structure": {"cell": {"a": 5.999, "b": 12.4, "c": 7.974, "beta": 90.68}, "sites": [["Li", "4e", 0.2605, 0.2297, 0.1444], ["Sr", "4e", 0.2554, 0.5758, 0.1523], ["Sb", "4e", 0.2311, 0.5929, 0.6505], ["S", "4e", 0.1694, 0.1228, 0.8617], ["S", "4e", 0.2409, 0.0658, 0.3442], ["S", "4e", 0.3194, 0.7292, 0.8663]], "relaxed_in": "r²SCAN", "starting_structure": "a measured one from the Crystallography Open Database"}, "ground_state": {"method": "r²SCAN", "program": "dft", "energy_above_hull_meV_per_atom": 1, "magnetic_order": "none"}, "run_times": {"this_property": ["r²SCAN single point with band energies, 6 runs (24 atoms, 16 k-points): from 13 s (bands at 38 k-points) to 70 s (bands at 320 k-points) on 16 vCPUs (AMD EPYC), summing to 3.9 min.", "r²SCAN single point with band energies (24 atoms, 16 k-points, bands at 1 k-point): 28 s on 4 vCPUs (AMD EPYC).", "BoltzTraP2, band interpolation and Boltzmann transport (24 atoms, 7 bands, 771 irreducible k-points): 15 s on 4 vCPUs (Intel Xeon).", "Together these used 65 vCPU-minutes."]}}